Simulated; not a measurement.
{"formula": "Sr2UMoO6", "space_group": "P2_1/c", "property": "magnetic ordering temperature, exchange couplings and magnons", "method": {"name": "r²SCAN+U (U = 1 eV on uranium and 2.7 eV on Mo) fit to collinear orders' energies, with a classical Monte Carlo", "program": "The DFT code and UppASD 6.0.2", "known_error": "On oxides and fluorides with a U it was mostly too low, and came within a quarter of the measured ordering temperature for 7 of 9 in our first test but only 1 of 11 in a second, where it gave 0.1 to 2 times the measured one, and it was far too high for a ferromagnetic iodide."}, "notes": ["The couplings are from the energies of collinear orders, with the relaxed crystal held. 26 runs were made, in cells of up to 40 atoms. The k-meshes have 16 to 36 points.", "The Curie–Weiss temperature is much rougher than an ordering temperature, and can have the wrong sign where couplings compete.", "With a U the couplings and magnons may still be too strong. Classical spins order too low, which can hide that in the temperature.", "The remaining notes are on the crystal's structure and ground state.", "The ground state's moments on uranium are the spins alone, without the orbital moments that spin–orbit coupling brings. The real moments on uranium, and their order, may be quite different, or they may vanish.", "The gap in r²SCAN+U may be too narrow, but a U on Mo or W can also open a gap in a crystal that is really a metal.", "r²SCAN+U can choose the wrong magnetic order, or give one to a crystal that really has none."], "caution": "Some of these results are doubtful; see the notes after them.", "values": {"curie_temperature_K": null}, "structure": {"cell": {"a": 5.855, "b": 5.929, "c": 10.139, "beta": 125.04}, "sites": [["Sr", "4e", 0.2605, 0.039, 0.7512], ["U", "2a", 0, 0, 0], ["Mo", "2d", 0.5, 0, 0.5], ["O", "4e", 0.1665, 0.026, 0.2514], ["O", "4e", 0.257, 0.7093, 0.0464], ["O", "4e", 0.3356, 0.2103, 0.0429]], "relaxed_in": "r²SCAN+U (U = 1 eV on uranium and 2.7 eV on Mo)", "starting_structure": "a calculated one from the Alexandria database"}, "ground_state": {"method": "r²SCAN+U", "program": "dft", "energy_above_hull_meV_per_atom": 0, "magnetic_order": "ferromagnetic"}, "notes_on_the_results": {"notes": ["Because of the f moments of U, none of the figures below is given as a value.", "They are fitted to E = −Σ J e·e over pairs of unit vectors, so a positive J favours parallel spins. There are 16 couplings, out to 8.3 Å, which take in those of longer bonds. Of the couplings, 5 are too small to tell from none, and taken as none. The fit has no separate term for 5 bonds within that reach, the shortest at 7.19 Å, so their couplings are either missing or taken in by others. The fit misses the energies by 0.01 meV per spin, where those energies span 18 meV per spin. The spins are U 1.0 and Mo 3.0 μB, by the orders' net moments. Spin–orbit coupling is left out, and the functional describes the f moments of U badly, so what follows may be far from the truth.", "The chief couplings in meV, each with the first atom's number of such neighbours: U–Mo +2.97 (2 at 4.15 Å), +2.95 (2 at 4.17 Å), +2.92 (2 at 4.17 Å); Mo–Mo −0.47 (2 at 5.85 Å), −0.72 (4 at 5.87 Å), −0.90 (4 at 5.89 Å), −1.08 (2 at 5.93 Å), +0.68 (2 at 8.30 Å); U–U +0.02 (4 at 5.87 Å), −0.48 (2 at 8.30 Å), +0.41 (2 at 8.33 Å).", "All of one atom's couplings add up to: U +17.6, Mo +9.47 meV.", "In the model this order is stable against every small turn, so no spiral, canting or other order lies lower.", "In a classical Monte Carlo (UppASD) it orders at 34 K, against 54 K in mean field. The Curie–Weiss temperature is +12 K for these classical spins.", "Magnons, by UppASD's linear spin-wave theory without anisotropy: their band is 47 meV wide, and the stiffness D of ħω = Dq² is 30 meV Å², the geometric mean of three principal values that run from 26 to 36. That is an exchange stiffness A of 0.34 pJ/m.", "With the same couplings, quantum spins that all had one S would have mean-field and Curie–Weiss temperatures (S + 1)/S times as large as these classical ones. But the model's moments differ in size, and if the real spins do too, no such factor holds.", "The remaining notes are on the crystal's structure and ground state.", "The lowest calculated mixture of competing phases rests on the fitted energy of Mo, with which that metal's compounds are usually off by 0.1 eV for each of its atoms, and seldom by over 0.3. Alloys and other metal-rich compounds of Mo are left out in r²SCAN+U, and one of them might lower the mixture."]}, "run_times": {"this_property": ["r²SCAN+U single point, 24 runs (spin-polarised): from 15 s (20 atoms, 36 k-points) to 99 s (40 atoms, 16 k-points) on 16 vCPUs, summing to 26 min.", "r²SCAN+U single point, 2 runs (20 atoms, 36 k-points, spin-polarised): 62 to 65 s each on 4 vCPUs (Intel Xeon).", "UppASD, classical Heisenberg Monte Carlo temperature scan with the model's ground state and spin waves (4 spins and 34 couplings per cell, supercells of some thousands of spins): 20 s on 16 vCPUs (AMD EPYC).", "Together these used 7.2 vCPU-hours."]}}